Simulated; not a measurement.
{"formula": "AcNiReO6", "space_group": "P312", "property": "refractive index and optical absorption", "method": {"name": "r²SCAN+U by independent particles, moved to HSE06's gap, without excitons, local fields, phonons or spin–orbit coupling", "program": "dft", "known_error": "We have no test on magnets, and in our tests on 54 other crystals with direct gaps over 1.2 eV, it missed the refractive index measured below the gap by 3% on average."}, "notes": ["In a magnet one shift for all transitions is crude, and those within an ion's own shell, which colour many such crystals, are missing. If p, d or f levels of Re form a band edge, spin–orbit coupling mixes them, which can brighten a weak or forbidden transition, though not one that parity forbids, and can shrink the spread between polarisations.", "Spin–orbit coupling, which is left out, narrows the band gap by an estimated 0.06 eV, and may move the onsets by as much.", "The onsets share the error of HSE06's gap. In our tests on 44 magnetic insulators of 3d metals, HSE06 missed the measured gap, mostly an edge of absorption, by 0.7 eV on average, and was usually too wide.", "The remaining notes are on the crystal's structure and ground state.", "In our tests on oxides of divalent Mn or Ni, the gap in r²SCAN with a U was mostly too narrow, by up to 1.8 eV.", "r²SCAN+U can choose the wrong magnetic order, or give one to a crystal that really has none."], "caution": "The crystal's structure or ground state is in some doubt; see the notes after the results.", "values": {"refractive_index_at_long_wavelengths": 2.29, "electronic_permittivity": 5.24, "refractive_index_at_589_nm": 2.46, "refractive_index_at_589_nm_by_polarisation": {"across c": 2.51, "along c": 2.37}, "birefringence_at_long_wavelengths": 0.074, "birefringence_at_589_nm": 0.134, "abbe_number": null, "onset_of_direct_absorption_at_1_per_μm_eV": 2.41, "onset_above_band_gap_eV": 0.06, "onset_of_direct_absorption_at_10_per_μm_eV": 3.05, "direct_absorption_at_589_nm_per_μm": 0, "efficiency_of_an_ideal_solar_cell_0.5_μm_thick_by_direct_absorption_percent": 13.2}, "structure": {"cell": {"a": 5.235, "c": 5.256}, "sites": [["Ni", "1a", 0, 0, 0], ["Ac", "1d", "1/3", "2/3", 0.5], ["Re", "1e", "2/3", "1/3", 0], ["O", "6l", 0.3575, 0.0588, 0.7951]], "relaxed_in": "r²SCAN+U (U = 2.4 eV on Ni)", "starting_structure": "a calculated one from the Alexandria database"}, "ground_state": {"method": "r²SCAN+U", "program": "dft", "energy_above_hull_meV_per_atom": 40, "magnetic_order": "ferromagnetic", "kind_of_order_is_decided_in_this_method": false}, "notes_on_the_results": {"notes": ["Every transition is moved up by 0.91 eV, which makes the least direct gap 2.37 eV, as in HSE06. That is also its band gap, to within 0.02 eV.", "The transition across r²SCAN+U's least direct gap, at Γ, is weak: its Kane energy 2|p|²/m is 0.44 eV, as a mean over polarisations (0.66 across c and 0.00 along c). That is summed over the 2 transitions within about 0.03 eV of the lowest. The first transition at that point whose mean Kane energy is 1 eV or more lies 1.62 eV higher.", "Some polarisation reaches 1 per μm at 2.39 eV, and at 3.01 eV all of them do, a spread of 0.62 eV. By axis, it is first reached at 2.39 eV across c and 3.01 eV along c.", "Up to 9 eV, the mean ε₂, smoothed by 0.1 eV, has a peak of 7.5 at 4.5 eV.", "The mean index rises by 0.1878 from 656 to 486 nm, for an Abbe number of 7.8, which doesn't count, since the crystal absorbs at or near those wavelengths.", "Sunlight (AM1.5G) offers 8.2 mA/cm² above the band gap of 2.35 eV, of which a film 500 nm thick on a mirror, with no reflection at its front, absorbs 7.0. With only the radiative loss of a perfect absorber with that gap, a film's efficiency would be 13.2%.", "The remaining notes are on the crystal's structure and ground state.", "The magnetic order is undecided, since the lowest states are too close to rank with confidence.", "The gap depends on the order: in r²SCAN+U and on the same k-points, another state, with opposed spins and no net moment, has a gap that is 0.08 eV wider."]}, "run_times": {"this_property": ["HSE06 single point with band energies (9 atoms, 4×4×4 k-mesh, bands at 3 k-points, spin-polarised): 81 s on 16 vCPUs (Intel Xeon).", "r²SCAN+U single point with independent-particle optics, 2 runs (9 atoms, 384 k-points, spin-polarised): 2.5 min (1 k-point for the optics, 35 empty bands) and 32 min (50 empty bands, k·p interpolation between the k-points) on 4 vCPUs (Intel Xeon).", "Together these used 2.7 vCPU-hours."]}}